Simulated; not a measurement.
{"formula": "Pb5O4(SO4)", "space_group": "P2_1/c", "property": "point defect", "of": {"defect": "Cl on O's site", "site": ["O", "4e", 0.1422, 0.668, 0.2107]}, "method": {"name": "HSE06 supercell at one k-point, with the atoms held where r²SCAN left them after a search in PBEsol, and corrected for its size", "program": "VASP 6.6.1, with our DFT code for the band gap and the permittivities, and pydefect 0.10.1 for the correction"}, "notes": ["Only the nearest neighbours are listed, so longer bonds may be left out.", "In such a compound of Pb, HSE06's gap may be too wide as well as too narrow, and the levels' depths err with it.", "The remaining notes are on the crystal's structure and ground state.", "The gap in r²SCAN is typically 20 to 30% too narrow, by our tests.", "With spin–orbit coupling a gap in r²SCAN is usually too narrow, so it needn't be nearer the real one than the gap without."], "caution": "Some of these results are doubtful; see the notes after them.", "values": {"host_band_gap_eV": 3.45, "stable_charges": [1, 0], "further_charges_may_be_stable": true, "transition_levels": [{"charges": "+1/0", "above_valence_band_eV": null, "below_conduction_band_eV": null}]}, "structure": {"cell": {"a": 7.324, "b": 11.988, "c": 11.62, "beta": 91.23}, "sites": [["Pb", "4e", 0.1039, 0.2382, 0.3824], ["Pb", "4e", 0.1226, 0.5901, 0.8925], ["Pb", "4e", 0.1363, 0.5856, 0.3804], ["Pb", "4e", 0.3764, 0.7484, 0.6184], ["Pb", "4e", 0.3772, 0.0618, 0.6156], ["S", "4e", 0.3579, 0.0988, 0.1527], ["O", "4e", 0.1331, 0.7325, 0.4929], ["O", "4e", 0.1319, 0.0841, 0.4902], ["O", "4e", 0.1422, 0.668, 0.2107], ["O", "4e", 0.2025, 0.1757, 0.1259], ["O", "4e", 0.3244, -0.0104, 0.0993], ["O", "4e", 0.3741, 0.0863, 0.2808], ["O", "4e", 0.3904, 0.5946, 0.005], ["O", "4e", 0.4709, 0.6514, 0.3887]], "relaxed_in": "r²SCAN", "starting_structure": "a measured one from the Crystallography Open Database"}, "ground_state": {"method": "r²SCAN", "program": "our DFT code", "energy_above_hull_meV_per_atom": 0, "magnetic_order": "none"}, "notes_on_the_results": {"notes": ["Charges from +1 to −1 were calculated, in a supercell of 112 atoms whose images lie 13.6 Å apart. There, at one mean-value k-point, away from Γ, VASP relaxed 13 defect structures with PBEsol, and then, with r²SCAN, the best at each charge that the defect held. A relaxation stops, often at its first step in the second functional, once it is predicted to gain under 4 meV more in the first or 8 meV in the second, and that gain is counted. One that runs out of steps may have up to 50 meV left. The size correction (after Kumagai and Oba) uses a static permittivity of 14 to 22 by axis. Of three sites it is on the one that is lowest at a charge of +1, by 1.96 and 2.20 eV in PBEsol. Its other charges were started only there, and on another site its levels may differ. Of the eight sites that O has, only three were calculated.", "VASP then ran HSE06 on three of the defect's structures and on the perfect cell, with the atoms held. Those are the states that were stable in r²SCAN or might become so, and the hybrid hasn't tested any other charge. The valence-band top is the perfect cell's highest level, moved by r²SCAN's step from its k-point to the true top, and the gap of 3.4 eV is HSE06's by our DFT code. These values leave out spin–orbit coupling, which narrows the ground state's gap by 0.13 eV.", "As the Fermi level rises through the gap, the defect's charge goes from +1 to 0. (+1/0) isn't settled: at a charge of 0, the study in r²SCAN, with self-interaction taken out, traps its electron, and the hybrid binds it less than that study does, and by under 0.6 eV if at all, on a structure from that study. It isn't known whether the defect can turn negative.", "Counting from the valence-band top, the study from r²SCAN's energies, in the same gap, has (+1/0) at 3.01 eV. That study's energy at a charge of 0 isn't plain r²SCAN's, whose self-interaction tends to spread a carrier. The trapped electron's energy is taken from its orbital, as calculated in the same structure without that carrier.", "At a charge of +1, it has 4 Pb at 2.76 to 3.22 Å and 5 O at 3.05 to 3.35 Å, where O had 3 Pb at 2.21 to 2.28 Å and 5 O at 2.80 to 3.21 Å, and lies 0.3 Å off the site.", "With self-interaction taken out, the study in r²SCAN traps an electron 0.44 eV from the conduction-band bottom, at a charge of 0. Methods can differ by half an eV or more on such a carrier, even on one structure.", "At a charge of −1 the extra electrons spread widely from each of the search's usual starting structures that settled in PBEsol, whose conduction band lies too low. So four distorted starting structures were relaxed again at a k-point where that band lies 0.20 eV higher. None gave a settled structure with those electrons localised in the gap. A DX centre isn't ruled out.", "These further numbers aren't settled. A state at a charge of 0 isn't counted, since a carrier is bound less than in r²SCAN with its self-interaction taken out. If it is counted, then by HSE06's own states, at +1 and 0, (+1/0) lies 0.12 eV below the conduction-band bottom.", "No starting structure put a second electron into the first one's distortion, so a state with two may lie lower than any here, which would deepen its level or add one.", "The remaining notes are on the crystal's structure and ground state.", "The ground state's band edges weren't searched for again with spin–orbit coupling, so its gap with that may be too wide."], "on_the_method": {"known_error": "Twenty donors' levels were 0.13 eV from measured ones on average, but the eight deeper than 0.1 eV were 0.3 off and the worst 1.2."}}, "run_times": {"this_property": ["Our DFT code, r²SCAN single point, 2 runs (56 atoms): 18 s (8 k-points) and 55 s (40 k-points) on 16 vCPUs (Intel Xeon).", "Our DFT code, HSE06 single point with band energies (56 atoms, 6 k-points, bands at 1 k-point): 5.1 min on 32 vCPUs (Intel Xeon).", "Our DFT code, r²SCAN single point with band energies (56 atoms, 24 k-points, bands at 4 k-points): 36 s on 16 vCPUs (Intel Xeon).", "Our DFT code, r²SCAN DFPT Γ-point phonons, permittivity and Born charges with their ground state (56 atoms, 16 k-points, further k-points of its own for the field's response): 11 min on 16 vCPUs (Intel Xeon).", "pydefect, finite-size charge corrections, 19 runs: 2 to 4 s each on 4 vCPUs, summing to 55 s.", "Its runs, timed or not, include those on the perfect crystal, and the semilocal search for the defect's structures."]}}